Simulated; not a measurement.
{"formula": "Cr2N", "space_group": "P-31m", "property": "relaxed structure and ground state", "method": {"name": "r²SCAN0", "program": "dft", "in_general": "The crystal is relaxed with density functional theory in a plane-wave PAW code, using r²SCAN0, a hybrid of r²SCAN with a quarter of exact exchange, with spin. DFT starts from a learned potential's guess (PET-MAD or PET-OMat) where that lies near the starting structure, and from the starting structure too where the guess goes far. A few collinear magnetic orders are tried wherever a moment survives, and the relaxation keeps the starting symmetry unless such an order lowers it. All this is at 0 K, for perfectly ordered crystals, without zero-point energy, spin–orbit coupling, a Hubbard U or long-range dispersion forces. Here r²SCAN relaxes each crystal first and searches its magnetic orders. r²SCAN0 then relaxes it again on a coarser k-mesh, and its energy is corrected to the usual mesh by the change that r²SCAN shows between the two. In HSE06, where we tested it, that leaves an error of about 2 meV per atom in an insulator, and up to 20 in a metal. Where both functionals give a crystal no moments and a gap of over 0.15 eV, and r²SCAN shows that the coarser mesh displaces its structure, that is corrected in the same way."}, "caution": "Some of these results are doubtful; see the notes after them.", "values": {"volume_Å3_per_atom": 11.29, "density_g_per_cm3": 5.78, "formation_energy_eV_per_atom": -0.292, "band_gap_eV": 0.44, "least_direct_gap_eV": 0.84, "magnetic_order": "antiferromagnetic", "net_spin_moment_μB_per_formula_unit": 0.0, "largest_atomic_spin_moment_μB": 2.76}, "structure": {"cell": {"a": 5.015, "c": 4.666}, "sites": [["Cr", "6k", 0.3287, 0, 0.2512], ["N", "1a", 0, 0, 0], ["N", "2d", "1/3", "2/3", 0.5]], "relaxed_in": "r²SCAN0", "starting_structure": "a measured one from the Crystallography Open Database", "before_relaxation": {"space_group": "P-31m", "cell": {"a": 4.811, "c": 4.477}, "sites": [["Cr", "6k", 0.333, 0, 0.2491], ["N", "1a", 0, 0, 0], ["N", "2d", "1/3", "2/3", 0.5]]}}, "measured": ["Measured at an unlisted temperature: a = 4.811 Å and c = 4.477 Å (Cabana et al., Inorganic Chemistry, 2004; COD 4311894). The relaxed volume is 13.2% larger. In the measured cell, the relaxed fractional coordinates put every atom within 0.03 Å of its measured place."], "notes_on_the_results": {"notes": ["Relaxed Cr₂N: space group P-31m, 9 atoms in the primitive cell, 11.29 Å³ per atom, 5.78 g/cm³", "Neighbours: Cr has 3 N (1 at 2.02 and 2 at 2.05 Å) and 12 Cr at 2.85 to 2.92 Å. N1 has 6 Cr at 2.02 Å [NCr₆ octahedron]. N2 has 6 Cr at 2.05 Å [NCr₆ octahedron].", "Formation energy: −0.292 eV per atom, from antiferromagnetic bcc Cr (space group Im-3m) and N₂ molecules.", "Magnetism: antiferromagnetic, with no net moment. Spins are opposed in 2/3 of the Cr–Cr pairs at 2.86 Å and in 2/3 at 2.89 Å. The spins form alternating (100) layers, 1.5 Å apart. The pairs that N bridges at over 140° are Cr–N–Cr at 4.05 Å (180°) and 4.09 Å (179°), all parallel. The moments within atomic spheres, whose radii are about 0.4 of each atom's shortest bond and so grow with it, are Cr ±2.76 and ±2.70; N1 ±0.22; N2 ±0.16 μB. r²SCAN searched the magnetic orders from 29 collinear starts, and its best with opposed spins was then relaxed in r²SCAN0, as were parallel spins. In r²SCAN0 it lies 420 meV per Cr below them, give or take 30 on these k-meshes. Only one of the two has a gap, so they may differ in the state of their orbitals and not just in the coupling of their spins. r²SCAN ranked the orders without a gap, which changes the couplings, so an order that wasn't tried in r²SCAN0 may lie lower. So that difference isn't given as the energy between orders. In r²SCAN itself, the best order with opposed spins lies 217 meV per Cr below parallel spins.", "The d or f electrons can settle in several states. Started from orbitals that a U had ordered, they end 10 meV per atom lower than from the usual start, before r²SCAN0 moves any atom, and that state is given. The U itself isn't in the result.", "This state strains the crystal by up to 0.6% and shifts atoms by up to 0.10 Å, which is averaged out in the structure above.", "r²SCAN0 began from r²SCAN's result, and ran on a coarser k-mesh. r²SCAN makes this crystal a metal, unlike r²SCAN0, so it can't correct the energy for that mesh, which may leave it off by a few meV per atom.", "r²SCAN had relaxed the crystal to 10.27 Å³ per atom.", "Band gap (r²SCAN0): 0.44 eV, indirect. The least direct gap is 0.84 eV. That is in the zone of the magnetic cell, which is twice as large as the crystal's primitive cell and folds its bands. On this structure r²SCAN has no gap."]}, "run_times": {"this_calculation": ["r²SCAN single point, 9 runs: from 9 s (9 atoms, 150 k-points, spin-polarised) to 37 s (9 atoms, 8×8×8 k-mesh, spin-polarised, light settings) on 4 vCPUs, summing to 3.7 min.", "r²SCAN single point, 27 runs (spin-polarised): from 4 s (18 atoms, 256 k-points, light settings) to 38 s (9 atoms, 8×8×8 k-mesh, light settings) on 16 vCPUs, summing to 5.2 min.", "r²SCAN relaxation, 9 runs (spin-polarised): from 6 s (9 atoms, 8×8×8 k-mesh, 6 steps) to 43 s (18 atoms, 320 k-points, 8 steps) on 16 vCPUs, summing to 2.7 min.", "r²SCAN single point, 2 runs (9 atoms, 8×8×8 k-mesh, spin-polarised, light settings): 96 s to 1.8 min each on 16 vCPUs (AMD EPYC).", "r²SCAN single point (9 atoms, 8×8×8 k-mesh, spin-polarised, light settings): 1.9 min on 4 vCPUs (Intel Xeon).", "r²SCAN0 single point, 9 runs (spin-polarised): from 3.9 min (9 atoms, 192 k-points) to 43 min (18 atoms, 96 k-points) on 16 vCPUs (AMD EPYC), summing to 2.5 h.", "PBEsol+U single point, 18 runs (spin-polarised): from 6 s (9 atoms, 36 k-points) to 34 s (18 atoms, 18 k-points) on 4 vCPUs, summing to 4.5 min.", "PBEsol+U search for the lowest filling of the orbitals, 5 runs (spin-polarised, light settings): from 8 s to 27 s (both of those: 18 atoms, 18 k-points) on 4 vCPUs, summing to 96 s.", "r²SCAN0 relaxation, 3 runs (18 atoms, spin-polarised): from 19 min (60 k-points, 5 steps) to 72 min (96 k-points, 7 steps) on 16 vCPUs (AMD EPYC), summing to 2.4 h.", "r²SCAN single point with band energies (18 atoms, 450 k-points, bands at 324 k-points, spin-polarised): 43 s on 16 vCPUs (AMD EPYC).", "r²SCAN0 single point (18 atoms, 72 k-points, spin-polarised): 69 s on 16 vCPUs (AMD EPYC).", "r²SCAN0 single point with band energies, 3 runs (18 atoms, 72 k-points, spin-polarised): from 1.9 min (bands at 10 k-points) to 3.1 min (bands at 9 k-points) on 16 vCPUs, summing to 7.3 min.", "Together these used 85 vCPU-hours."]}}